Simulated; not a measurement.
{"formula": "BaSi7N10", "space_group": "Pc", "property": "lattice thermal conductivity", "of": {"temperature_K": 300}, "method": {"name": "the phonons' Boltzmann equation with three-phonon, four-phonon and isotope scattering, and wave-like tunnelling between branches, on forces from r²SCAN", "program": "The DFT code, phono3py 4.13 and FourPhonon 1.3, with our own scripts for the force constants", "known_error": "Our test against measurement left out runs that failed such a check."}, "notes": ["The crystal is taken as perfectly ordered, and any mixing of its elements on one kind of site, as in a solid solution, would usually lower the conductivity, and greatly if their masses differ widely.", "Wavevectors q are in the reciprocal axes of the conventional cell.", "The remaining notes are on the crystal's structure and ground state.", "The gap in r²SCAN is typically 20 to 30% too narrow, by our tests."], "caution": "Some of these results are doubtful; see the notes after them.", "values": {"conductivity_W_per_m_K": null}, "structure": {"cell": {"a": 6.873, "b": 6.718, "c": 9.626, "beta": 106.22}, "sites": [["Ba", "2a", 0.0003, 0.0947, 0.0009], ["Si", "2a", 0.1103, 0.3759, 0.3648], ["Si", "2a", 0.2932, 0.3655, 0.6798], ["Si", "2a", 0.4202, 0.0269, 0.3442], ["Si", "2a", 0.476, 0.3713, 0.9851], ["Si", "2a", 0.603, 0.0276, 0.6563], ["Si", "2a", 0.6635, 0.3814, 0.2888], ["Si", "2a", 0.8508, 0.3939, 0.5996], ["N", "2a", 0.0718, 0.3885, 0.5407], ["N", "2a", 0.2154, 0.159, 0.3417], ["N", "2a", 0.2559, 0.4156, 0.8487], ["N", "2a", 0.3913, 0.1324, 0.6963], ["N", "2a", 0.4616, 0.4629, 0.1487], ["N", "2a", 0.5137, 0.1171, 0.0003], ["N", "2a", 0.6379, 0.1307, 0.307], ["N", "2a", 0.6744, 0.4996, 0.9486], ["N", "2a", 0.8009, 0.1678, 0.6546], ["N", "2a", 0.881, 0.4223, 0.2352]], "relaxed_in": "r²SCAN", "starting_structure": "a calculated one from the Materials Project"}, "ground_state": {"method": "r²SCAN", "program": "dft", "energy_above_hull_meV_per_atom": 0, "magnetic_order": "none"}, "notes_on_the_results": {"notes": ["The conductivity isn't settled, since the mesh of phonons is too coarse for it.", "The solution itself came to 6.70 W/(m K), as a mean over directions. That and the figures below may be far off, and count as no values. The force constants were fitted to the forces in 142 randomly displaced supercells, with Born charges found by perturbation theory with r²SCAN.", "By direction, the solution came to 5.19 W/(m K) along a, 5.32 along b and 9.69 along c, and its principal values are 5.04, 5.32 and 9.74. The lowest lies 6° from the normal to b and c.", "The heat capacity is 1.98 MJ/(m³ K). In displacements as large as classical thermal motion's, the cubic forces are 11% of the harmonic ones. The strongest bonds set that figure, which says little of a loosely held atom. Over all the modes, most of which carry little heat, the phonons' widths are on average 0.8% of their frequencies. Four-phonon collisions make 5% of the scattering of those that carry the heat.", "Half of the heat is carried by phonons below 171 cm⁻¹, and nine tenths below 455, in a spectrum that reaches 1224. Half is carried by free paths of over 11 nm, in modes that hold 3.8% of the heat capacity. Half is carried by phonons that are faster than 2.7 km/s, and half by those that live longer than 4.3 ps. These medians follow whichever modes still carry the heat, so more scattering can raise them.", "By frequency, in steps of 100 cm⁻¹ from zero, the shares of the heat are 29, 28, 14, 14, 8 and 4%, with 3% above 600. By branch, counted from the lowest at each wavevector, the first 6 carry 11, 10, 2, 1, 1 and 0%, and the other 102 together 74%.", "These are the 8 modes with the largest shares of the heat on this mesh of 125 wavevectors, each with its number of equivalent wavevectors, its frequency, speed and lifetime, and their joint share: branch 1 at q = (0, 0, 1/5), ×2, 36 cm⁻¹, 4.4 km/s, 130 ps, 8.2%; branch 2 at q = (0, 0, 1/5), ×2, 38 cm⁻¹, 4.5 km/s, 100 ps, 7.0%; branch 8 at q = (1/5, 1/5, −1/5), ×4, 100 cm⁻¹, 5.0 km/s, 8.7 ps, 1.7%; branch 9 at q = (0, 1/5, 1/5), ×4, 136 cm⁻¹, 7.2 km/s, 3.7 ps, 1.5%; branch 2 at q = (0, 1/5, 0), ×2, 51 cm⁻¹, 3.0 km/s, 30 ps, 1.4%; branch 1 at q = (0, 1/5, 0), ×2, 41 cm⁻¹, 2.4 km/s, 48 ps, 1.4%; branch 11 at q = (1/5, 0, −2/5), ×2, 171 cm⁻¹, 8.7 km/s, 5.5 ps, 1.3%; branch 2 at q = (1/5, 0, 0), ×2, 48 cm⁻¹, 2.7 km/s, 33 ps, 1.2%. The modes nearest Γ also stand for the longer waves that the mesh misses, so their shares, and those of the lowest frequencies, depend on the mesh.", "It would be 7% higher without four-phonon scattering, 2% higher with one isotope of each element, and the same by relaxation times, which treat every collision as resisting the flow. Tunnelling between modes gives 7% of it, or 0.46 W/(m K), which is left out of the shares of the heat above. Our own correction for the longest sound waves, which phono3py's mesh samples poorly, gives 8% of the conductivity. In grains of 100 nm, whose walls scatter every phonon, it is 5.13 W/(m K), or 77% as much. Of the heat in those grains, tunnelling aside, half is carried below 229 cm⁻¹ and nine tenths below 483, and the lowest three branches carry 9%. With the bulk crystal's tunnelling, the conductivity within such a grain is 4.48 W/(m K) along a, 4.54 along b and 6.52 along c. Tunnelling isn't calculated again for the mean values without four-phonon scattering, with one isotope of each element and in grains, but is held at 0.46 W/(m K).", "By the fitted force constants, the lowest optical mode at Γ is 55 cm⁻¹, with 97% of its kinetic energy on Ba; and the lowest mode of the waves that double the cell, at q = (0, 1/2, 0), is 50 cm⁻¹, with 99% of its kinetic energy on Ba.", "A separate calculation of its harmonic spectrum, by frozen waves, found no imaginary mode at its own wavevectors."]}, "run_times": {"this_property": ["Drawing of randomly displaced supercells: 9 s on 4 vCPUs (AMD EPYC).", "r²SCAN single point, 146 runs: from 7 s (108 atoms, 2 k-points) to 37 s (180 atoms, 4 k-points) on 16 vCPUs, summing to 43 min.", "r²SCAN DFPT permittivity and Born charges with their ground state (36 atoms, 24 k-points, further k-points of its own for the field's response): 26 s on 16 vCPUs (AMD EPYC).", "phono3py and FourPhonon, phonon Boltzmann transport with three-phonon scattering and randomly sampled four-phonon processes, after a fit of force constants to given forces (36 atoms, 125 three-phonon q-points): 39 min on 32 vCPUs (Intel Xeon).", "Together these used 33 vCPU-hours."]}}